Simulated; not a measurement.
{"material": "A free film of tetragonal (P4₂/nmc) HfO2 with (110) faces, 6 layers of cations thick, at -1.5% biaxial strain, bare", "series": ["A free film of tetragonal (P4₂/nmc) HfO2 with (110) faces, 6 layers of cations thick, bare. What changes is the strain.", "A free film of HfO2 with faces that come from the fluorite cube's {100}, 6 layers of cations thick, at -1.5% biaxial strain, bare. What changes is the phase and its face.", "A free film of a compound in the phase tetragonal (P4₂/nmc) with (110) faces, 6 layers of cations thick, at -1.5% biaxial strain, bare. What changes is the compound."], "method": "Plane-wave PAW DFT in VASP 6.6.1, with static nuclei and a 600 eV cutoff, on a neutral periodic film of Hf12O24 with 14 Å of vacuum and a dipole correction. It was cut from the crystal's r²SCAN+rVV10 structure (indexed on a cell of 3.565, 3.565 and 5.157 Å at 90.0°, 90.0° and 90.0°), with a face of 4.966 × 5.080 Å at 90.0°. Energies are on a 2×2 k-mesh that is shifted off Γ. Levels are on a 2×2 one with Γ, which can miss a band's edge, and so are HSE06's energies, as differences from r²SCAN+rVV10's. One-shot HSE06 is HSE06's energy and levels on r²SCAN+rVV10's orbitals, without self-consistency. There is no vibrational energy, substrate or electrode. The learned potential PET-MAD, with an electrostatic term of ours, relaxed 145 arrangements of a face on 1 cut between the layers of cations, with the inside held, and then 19 whole films. It also relaxed 26 starts made from the forms that like films take at another thickness or strain, in a smaller cell or in a like compound. With steps from PET-MAD, r²SCAN+rVV10 relaxed 4 structures, and this is the lowest that keeps the phase. The others ended +0.00, -1.46 and -1.99 eV from it. No larger cell was searched, and no other phase unless this film or a like one fell into it. Every atom was free, with no symmetry. The other functionals' values are single points on that structure and on its crystal's. By our own marks, a film keeps its phase if at most a twentieth of its middle layers' bonds break, as few are new, and as vectors they lie within 0.3 Å of the crystal's on average, and keep 40% of the differences between their lengths. A bond that moves by over 1.2 Å counts as broken.", "known_errors": ["r²SCAN+rVV10's bare surface energies, as means over Wulff shapes, against 17 measured on oxides, nearly all by calorimetry on powders: 28% off on average (our mark is 25%), and 7 are too large in size; the changes between them are 79% off (mark 50%), and 37 of 49 go the right way. This missed our marks. The measurements disagree too: monoclinic ZrO2 has 3.45 J/m² by its heat of solution (Radha et al., 2009), and 1.93 by that of adsorbing water (Drazin and Castro, 2015).", "r²SCAN+rVV10's shifts of the outer atoms, against 18 from diffraction on TiO2, Al2O3, MgO and ZnO: 64% off on average (our mark is 40%), and 12 are too large in size; 16 of 18 have the right sign. This missed our marks.", "The crystals' ionisation energies in HSE06, one-shot or self-consistent, against 9 from photoemission on oxides and GaN: 7% off on average (our mark is 10%), and 3 are too large in size; the changes between them are 71% off (mark 50%), and 24 of 27 go the right way. This missed our marks.", "A search with twice the effort, from another seed, found a lower form, by over 0.02 J/m², in 0 of 40 bare films that keep their phase. The largest gain was 0.00 J/m², or 0% of their mean surface energy.", "The records give the forms so found, but a film with no such start may have missed as much.", "In PBEsol, Quantum ESPRESSO's energies for each area differ from VASP's by 1.1% on average, in 82 of our bare films.", "On average over the 348 of our bare HfO2 films that had both, one-shot HSE06 differs from self-consistent HSE06 by 0.3% in the energy for each area, +0.05 eV (+0.6%) in the ionisation energy and +0.13 eV (+2.5%) in the gap.", "Another code, our DFT code, with its own PAW files, puts the polar, antipolar and tetragonal crystals' r²SCAN+rVV10 energies over the monoclinic's within 2.1 meV per cation of VASP's, and within 3.5%."], "doubts": ["Some of these results are doubtful; see the notes after them."], "thickness_at_the_crystal's_density_nm": 1.52, "r²SCAN+rVV10_phase": "Of the 48 bonds that its middle has as cut, it has broken 0, and it has made 0 new. As vectors they lie 0.14 Å from the crystal's, and have 92% of the differences between their lengths. The coordination there is 6.9. So it keeps its phase. It is only metastable, as another film that was found lies 1.99 eV a cell (166 meV per cation) lower in r²SCAN+rVV10, at the same lattice. Of the 48 bonds that that one's middle has as cut, it has broken 6, and it has made 0 new. As vectors they lie 0.63 Å from the crystal's, and have 43% of the differences between their lengths. The coordination there is 6.5. So it has left its phase, as it was cut. Of the compound's crystals that we calculated, each turned and strained to fit, the nearest to its middle is monoclinic (P2₁/c), with the atoms a root-mean-square 0.23 Å off, and the next is non-polar orthorhombic (Pbcn), at 0.31 Å. That is no close fit.", "energies": {"about": "The film's energy over that of its crystal under the same strain, for the area of its two faces, so it's their mean.", "surface_energy_J_per_m2": {"r²SCAN+rVV10": 2.182, "r²SCAN": 1.884, "PBEsol": 1.819, "LDA": 2.167, "one-shot HSE06": 1.748, "HSE06": 1.744, "spread_as_percent_of_the_main_value": 20}, "the_compound's_usual_phase": "monoclinic (P2₁/c)", "the_film's_energy_over_that_phase's_crystal_meV_per_cation": {"r²SCAN+rVV10": 723.2, "r²SCAN": 673.5, "PBEsol": 633.0, "LDA": 677.5, "one-shot HSE06": 639.8, "HSE06": 637.7}, "its_own_crystal's_part_of_that_meV_per_cation": {"r²SCAN+rVV10": 150.6, "r²SCAN": 179.1, "PBEsol": 155.7, "LDA": 108.8, "one-shot HSE06": 181.1, "HSE06": 180.1}}, "r²SCAN+rVV10_stress": {"about": "The film's stress beyond its crystal's, as the mean of its two faces. It's positive where a face would shrink, and x is along the cell's first axis.", "surface_stress_N_per_m": {"xx": 4.99, "yy": 6.71, "xy": 0.03}, "the_crystal's_own_GPa": {"xx": -8.89, "yy": -6.62, "xy": 0.0}}, "levels_eV": {"the_top's_vacuum_over_the_bottom's": {"r²SCAN+rVV10": 0.01, "r²SCAN": 0.01, "PBEsol": 0.0, "LDA": 0.0, "HSE06": 0.01}, "about_the_edges": "Against the vacuum beside each face. The film's own edges are its last filled and first empty levels, wherever in the film they lie. The crystal's edges are those of the bulk, placed by the mean potential at the middle layers' cations, so they leave out surface states and confinement.", "the_film's_own_edges": {"r²SCAN+rVV10": {"top": {"ionisation_energy": 7.72, "electron_affinity": 3.65}, "bottom": {"ionisation_energy": 7.71, "electron_affinity": 3.65}, "gap": 4.07}, "one-shot HSE06": {"top": {"ionisation_energy": 8.5, "electron_affinity": 3.16}, "bottom": {"ionisation_energy": 8.49, "electron_affinity": 3.15}, "gap": 5.34}, "HSE06": {"top": {"ionisation_energy": 8.46, "electron_affinity": 3.24}, "bottom": {"ionisation_energy": 8.45, "electron_affinity": 3.23}, "gap": 5.22}}, "the_crystal's_edges": {"r²SCAN+rVV10": {"top": {"ionisation_energy": 8.38, "electron_affinity": 3.31}, "bottom": {"ionisation_energy": 8.38, "electron_affinity": 3.3}, "gap": 5.08}, "one-shot HSE06": {"top": {"ionisation_energy": 9.1, "electron_affinity": 2.85}, "bottom": {"ionisation_energy": 9.09, "electron_affinity": 2.84}, "gap": 6.25}, "HSE06": {"top": {"ionisation_energy": 9.14, "electron_affinity": 2.98}, "bottom": {"ionisation_energy": 9.13, "electron_affinity": 2.97}, "gap": 6.15}}}, "r²SCAN+rVV10_structure": {"about": "Coordinations are Hoppe's effective ones, with their weighted bond lengths. An anion's charge is Bader's, with its hydrogens'. A face's anions are those down to 1.2 Å under its outer layer of cations.", "space_group_within_0.05_A": "P222_1", "its_cut_leaves_two_like_faces": true, "the_crystal": {"coordination": 7.1, "bond_A": 2.142, "bader_charge_e": 2.67, "anions": ["8 O on 4 cations at 2.19 Å, -1.33 e"]}, "layers_of_cations_from_the_top": {"coordination": [4.9, 6.5, 6.9, 6.9, 6.5, 4.9], "bond_A": [2.059, 2.131, 2.14, 2.14, 2.131, 2.059], "bader_charge_e": [2.59, 2.66, 2.66, 2.66, 2.66, 2.59]}, "spacings_between_them_A": [2.603, 2.566, 2.551, 2.566, 2.604], "their_changes_from_the_crystal's_percent": [2.6, 1.1, 0.6, 1.2, 2.7], "each_face's_anions_and_any_foreign_ones_inside": {"top": ["2 O on 2 cations at 2.02 Å, -1.26 e", "2 O on 4 cations at 2.22 Å, -1.33 e"], "bottom": ["2 O on 2 cations at 2.02 Å, -1.27 e", "2 O on 4 cations at 2.22 Å, -1.33 e"]}, "cell_A": [[4.966, 0.0, 0.0], [0.0, 5.08, 0.0], [0.0, 0.0, 28.8]], "fractional_positions": {"O": "0.2533 0.2436 0.7573; 0.7545 0.7357 0.7572; 0.7538 0.2255 0.6899; 0.2535 0.7525 0.6899; 0.2627 0.2555 0.6687; 0.7445 0.7221 0.6686; 0.7439 0.2718 0.5951; 0.2630 0.7064 0.5950; 0.2558 0.1993 0.5835; 0.7509 0.7791 0.5834; 0.7535 0.2003 0.5001; 0.2535 0.2902 0.5001; 0.2537 0.7771 0.5000; 0.7536 0.6868 0.5000; 0.7573 0.7800 0.4168; 0.2524 0.1997 0.4166; 0.2450 0.7068 0.4051; 0.7643 0.2725 0.4050; 0.7635 0.7227 0.3315; 0.2451 0.2560 0.3313; 0.2542 0.7530 0.3102; 0.7536 0.2263 0.3102; 0.7527 0.7363 0.2429; 0.2539 0.2441 0.2427", "Hf": "0.0042 0.9896 0.7254; 0.5041 0.4894 0.7223; 0.0039 0.4888 0.6340; 0.5037 0.9888 0.6328; 0.5038 0.4888 0.5463; 0.0039 0.9888 0.5424; 0.5038 0.9889 0.4577; 0.0042 0.4893 0.4538; 0.0043 0.9894 0.3673; 0.5040 0.4892 0.3660; 0.0034 0.4902 0.2778; 0.5030 0.9906 0.2747"}}, "notes_on_the_results": {"doubts": ["Any faces with which it leaves its phase are passed over, so its faces needn't be those that it has at other thicknesses.", "No barrier towards the lower film was calculated, so this one may only rest on a shoulder on the way there."]}, "run_times": ["a crystal's r²SCAN+rVV10 relaxation in VASP, with steps from PET-MAD, 7 runs (12 atoms): 264 to 519 s each on 8 vCPUs (AMD EPYC).", "a search of the faces with the learned potential PET-MAD, 2 runs (36 atoms): 170 to 485 s each on 16 vCPUs (AMD EPYC, Intel Xeon).", "a film's r²SCAN+rVV10 relaxation in VASP, with steps from PET-MAD, 5 runs (36 atoms): 435 to 945 s each on 16 vCPUs (AMD EPYC).", "relaxations with the learned potential PET-MAD, 4 runs (36 atoms): 50 to 112 s each on 8 vCPUs (AMD EPYC, Intel Xeon).", "a film's single points in VASP, in r²SCAN+rVV10, r²SCAN, PBEsol and the LDA, with Bader's charges by critic2 (36 atoms): 534 s on 16 vCPUs (AMD EPYC).", "a film's one-shot HSE06 single point in VASP, after one in r²SCAN+rVV10 (36 atoms): 324 s on 16 vCPUs (AMD EPYC).", "a film's HSE06 single point in VASP, after one in r²SCAN+rVV10 (36 atoms): 1,512 s on 32 vCPUs (AMD EPYC).", "a crystal's single points in VASP, in r²SCAN+rVV10, r²SCAN, PBEsol and the LDA, with Bader's charges by critic2, 3 runs (12 atoms): 154 to 288 s each on 8 vCPUs (AMD EPYC).", "a crystal's one-shot HSE06 single point in VASP, after one in r²SCAN+rVV10, 4 runs (12 atoms): 95 to 157 s each on 8 vCPUs (AMD EPYC).", "a crystal's HSE06 single point in VASP, after one in r²SCAN+rVV10, 2 runs (12 atoms): 385 to 391 s each on 16 vCPUs (Intel Xeon).", "a crystal's HSE06 single point in VASP, after one in r²SCAN+rVV10, 2 runs (12 atoms): 583 to 947 s each on 32 vCPUs (AMD EPYC).", "a crystal's r²SCAN+rVV10 relaxation in VASP, with steps from PET-MAD, 3 runs (12 to 24 atoms): 415 to 482 s each on 16 vCPUs (AMD EPYC).", "a crystal's single points in VASP, in r²SCAN+rVV10, r²SCAN, PBEsol and the LDA, with Bader's charges by critic2 (12 atoms): 176 s on 16 vCPUs (AMD EPYC)."]}